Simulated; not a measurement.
{"formula": "PtSi3P2", "space_group": "P1", "property": "surface energy and band edges", "of": {"face": "(1 0 2)", "terminations": ["Si, with 2 Si at 0.09 Å, Si at 0.19 Å and Si at 0.33 Å beneath it as cut", "SiP3, with P at 0.23 Å beneath it as cut"]}, "method": {"name": "r²SCAN on a slab, with HSE06 for the band edges that are marked so", "program": "dft", "known_error": "We haven't tested such a face's values against measurement."}, "notes": ["The cut breaks 4.3 Pt–Si (2.43 to 2.46 Å), 4.3 Si–P (2.24 to 2.29 Å) and 1.4 Pt–P (2.51 Å) bonds per nm², for the two new faces together.", "The slab's two sides differ, so its energy and stress are their means, and any pair of numbers is in the order of the terminations.", "The slab is bare and stoichiometric. A learned potential (PET-OMat) chose its cut and starting positions, from which r²SCAN relaxed it, with its middle held. A reconstruction may have been missed.", "The values leave out spin–orbit coupling."], "caution": "Some of these results are doubtful; see the notes after them.", "values": {"mean_surface_energy_J_per_m2": 1.33, "ionisation_energy_eV": null, "electron_affinity_eV": null, "mean_tensile_surface_stress_averaged_over_directions_N_per_m": 0.3, "outer_atoms_move_out_from_slab_middle_A": [{"Si": -0.49}, {"P": {"least": -0.11, "greatest": 0.16}, "Si": -0.68}]}, "structure": {"cell": {"a": 4.868, "b": 5.502, "c": 8.104, "alpha": 91.51, "beta": 93.48, "gamma": 108.03}, "sites": [["Pt", "1a", 0, 0, 0], ["Pt", "1a", 0.1471, 0.283, 0.442], ["Si", "1a", 0.2045, 0.7375, 0.8379], ["Si", "1a", 0.3245, 0.0389, 0.2457], ["Si", "1a", 0.5012, 0.3092, 0.6743], ["Si", "1a", 0.7083, 0.6155, 0.1107], ["Si", "1a", 0.8134, 0.2471, 0.1961], ["Si", "1a", 0.8156, 0.8932, 0.5152], ["P", "1a", 0.339, 0.403, 0.9203], ["P", "1a", 0.4431, 0.682, 0.3273], ["P", "1a", 0.6423, 0.9778, 0.7593], ["P", "1a", 0.9427, 0.5554, 0.6046]], "relaxed_in": "r²SCAN", "starting_structure": "a calculated one from the Materials Project", "slab": {"atoms": 72, "thickness_A": 17.6, "surface_cell": {"a": 5.5, "b": 13.02, "gamma": 102.0}}}, "ground_state": {"method": "r²SCAN", "program": "dft", "energy_above_hull_meV_per_atom": 0, "magnetic_order": "none"}, "notes_on_the_results": {"notes": ["Once relaxed, the slab seems to have an electric field inside, which tilts its levels from one face to the other. So its levels are unreliable, and aren't given as values.", "The slab has a gap of at most 0.2 eV, because its faces have states of their own or charge passes between them. Moments or a larger reconstruction could widen the gap and lower the energy.", "The remaining notes are on the crystal's structure and ground state.", "At its size, the gap in r²SCAN is typically 20 to 40% too narrow, by our tests, and can be under half the real one."]}, "run_times": {"this_property": ["The learned potential PET-OMat, first guess at the structure, which DFT may not use (12 atoms): 11 s on 4 vCPUs (AMD EPYC).", "The learned potential PET-OMat, screening and relaxations of candidate slabs, 5 runs (at most 128 atoms): from 70 s (1 face) to 6.8 min (18 faces) on 16 vCPUs (AMD EPYC), summing to 15 min.", "r²SCAN single point, 43 runs: from 13 s (12 atoms, 180 k-points) to 7.0 min (144 atoms, 24 k-points, cell with vacuum) on 16 vCPUs, summing to 1.8 h.", "r²SCAN relaxation in a fixed cell, 15 runs (cell with vacuum): from 44 s (48 atoms, 8 k-points, 6 steps) to 12 min (108 atoms, 16 k-points, 14 steps) on 16 vCPUs (AMD EPYC), summing to 48 min.", "r²SCAN single point with band energies (72 atoms, 50 k-points, bands at 22 k-points, cell with vacuum): 3.8 min on 16 vCPUs (AMD EPYC).", "r²SCAN single point with band energies, 2 runs (12 atoms, bands at 1 k-point): 21 s (80 k-points) and 24 s (96 k-points) on 4 vCPUs (AMD EPYC).", "HSE06 single point with band energies (12 atoms, 80 k-points, bands at 7 k-points): 50 s on 16 vCPUs (Intel Xeon).", "HSE06 single point, 5 runs (cell with vacuum): from 28 min (48 atoms, 8 k-points) to 53 min (72 atoms, 5 k-points) on 16 vCPUs (AMD EPYC), summing to 3.4 h.", "Together these used 101 vCPU-hours.", "These runs were for 8 cuts of its faces together."]}}